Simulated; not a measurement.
{"formula": "LaFeGeH", "space_group": "P4/nmm", "property": "band gap", "method": {"name": "HSE06, without phonons or spin–orbit coupling", "program": "dft", "known_error": "In our tests on 44 magnetic insulators of 3d metals, HSE06 missed the measured gap, mostly an edge of absorption, by 0.7 eV on average, and was usually too wide."}, "notes": ["Whether the gap is direct is judged in the zone of the magnetic cell, which is twice as large as the crystal's primitive cell and folds its bands.", "HSE06 can open a false gap in a magnetic chalcogenide, pnictide or intermetallic compound of V, Cr, Fe, Co or Ni that is really a metal, or make a real gap far too wide: in one of our tests three times the measured one.", "The remaining notes are on the crystal's structure and ground state.", "r²SCAN can give a metal moments that are too large, or that the real one lacks, and can choose the wrong order.", "r²SCAN puts the magnetic metals Cr, Fe and Co too low in energy beside many of their compounds, so this crystal's energy above the hull may be too high."], "caution": "The crystal's structure or ground state is in some doubt; see the notes after the results.", "values": {"band_gap_eV": 0.29, "gap_type": "indirect", "least_direct_gap_eV": 0.34}, "structure": {"origin_choice": 2, "cell": {"a": 4.12, "c": 8.061}, "sites": [["La", "2c", 0.25, 0.25, 0.3337], ["Fe", "2a", 0.75, 0.25, 0], ["Ge", "2c", 0.25, 0.25, 0.8291], ["H", "2b", 0.75, 0.25, 0.5]], "relaxed_in": "r²SCAN", "starting_structure": "a calculated one, made by putting other elements into a structure from the Materials Project or the Crystallography Open Database and relaxing it with the learned potential PET-OMat"}, "ground_state": {"method": "r²SCAN", "program": "dft", "energy_above_hull_meV_per_atom": 59, "band_gap_eV": 0.0, "magnetic_order": "antiferromagnetic"}, "notes_on_the_results": {"notes": ["The remaining notes are on the crystal's structure and ground state.", "In its magnetic order, a distortion strains the crystal by up to 1.8%, which is averaged out in the structure that is given.", "The ground state's bands, in r²SCAN, touch or overlap only slightly, and that functional can close a real gap."]}, "run_times": {"this_property": ["HSE06 single point with band energies, 4 runs (16 atoms, 64 k-points, spin-polarised): from 55 s (bands at 1 k-point) to 2.1 min (bands at 7 k-points) on 16 vCPUs, summing to 5.3 min.", "PBEsol+U single point, 2 runs (16 atoms, 9 k-points, spin-polarised): 6 to 9 s each on 4 vCPUs.", "PBEsol+U search for the lowest filling of the orbitals (16 atoms, 9 k-points, spin-polarised, light settings): 25 s on 4 vCPUs (Intel Xeon 6975P-C).", "HSE06 single point with band energies (16 atoms, 64 k-points, bands at 7 k-points, spin-polarised): 6.0 min on 32 vCPUs (AMD EPYC).", "Together these used 4.7 vCPU-hours."]}}